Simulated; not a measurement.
{"material": "Fm-3m Co(111) on P6₃/mmc AlTi₄N₃(0001)", "family": "joints between two conductors", "design": {"substrate": "AlTi4N3", "film": "Co Fm-3m", "fit": 1}, "method": "One abrupt interface between two stoichiometric slabs in vacuum, at 0 K, with the film strained to the substrate. Indices are on the axes of each space group's standard setting. Each crystal was relaxed beforehand in r²SCAN+rVV10 in VASP. The learned potential PET-MAD ranked its faces and endings, and with D3 chose the arrangement, and but for magnetic metals and some other magnets set the film's thinning and inner displacements and each slab's far face, which DFT holds as they are. r²SCAN+rVV10 in our DFT code (PAW, 480 eV, dipole correction) relaxed up to 6 Å on each side of the interface, and the same atoms of each slab alone, for up to three pairs of endings. The values are those of the pair with the highest work of separation less the cost of its two cuts, which is the potential's less what the bare slabs gain in DFT.", "check_against_measurements": {"summary": "The works were compared with published values for 30 pairs. The 6 pairs of solid elements, whose values rest on estimated surface energies, were 0.27 J/m² off (root mean square), but the 24 of a metal on a carbide, nitride or boride, mostly measured as liquid drops and then raised by 28% (the median by which the solid metals' calculated surface energies exceed their liquids' measured surface tensions), were 1.3 J/m² too high on average, and their differences hardly beat predicting none (1.15 against 1.26 J/m²). The work functions of 41 faces, nearly all of elements, were 0.31 eV off, and 0.11 eV too low on average. Works between other compounds, and the distance, are unchecked. About a fifth of the library was added after this comparison: most of its magnets, ordered alloys and semimetals, every crystal of over 24 atoms, and those with Pr, Nd or a noble gas.", "properties": {"work of separation": {"bar": "missed, with an error in a change of 1.18 J/m², against a bar of 0.45 and 1.44 for predicting no change", "least_change_taken_as_resolved": "1.45 J/m²"}, "contact potential": {"bar": "missed, with an error in a change of 0.41 eV, against a bar of 0.30 and 0.82 for predicting no change", "least_change_taken_as_resolved": "0.45 eV"}}}, "warnings": ["Nothing tests how far the two crystals would react in time, or whether this interface could be grown. Other faces, endings or oxygen contents can give very different values."], "substrate": {"formula": "AlTi4N3", "space_group": "P6_3/mmc", "lattice_lengths_A": [2.978, 2.978, 23.392], "face": "(0001)", "cells_in_the_ending": 1, "outer_planes_before_relaxing": "Ti, N at 1.2 Å, Ti at 2.4 Å", "on_the_relaxed_bare_face": "each element's outermost atom lies at a depth of 0.0 Å for Ti, 1.1 Å for N and 9.4 Å for Al", "bare_work_function_eV": 4.89}, "film": {"formula": "Co", "space_group": "Fm-3m", "lattice_lengths_A": [3.502, 3.502, 3.502], "face": "(111)", "cells_in_the_ending": 1, "outer_planes_before_relaxing": "Co, Co at 2.0 Å", "note": "The lattice lengths are the unstrained crystal's, and the bare levels the strained film's.", "bare_work_function_eV": 4.95}, "fit": "4 cells of Co(111) on 3 of AlTi₄N₃(0001), with [1-10] along [1-100], in 23.0 Å² and 48 atoms; the film is strained by +4.2% and +4.2% in the plane and −4.6% along its normal", "values": {"work_of_separation_J_per_m2": 5.19, "shortest_distance_across_A": 2.38, "contact_potential_eV": 0.06}, "standard_errors": {}, "definitions": {"work_of_separation_J_per_m2": "The energy to part the interface into two relaxed slabs, with the film still strained.", "shortest_distance_across_A": "The shortest distance between an atom of the substrate and one of the film.", "contact_potential_eV": "The film's work function less the substrate's, on the bare faces that join."}, "search": ["the learned potential PET-MAD, with D3's dispersion, relaxed 32 placings of 2 pairs of endings, and has a work of separation of 6.09 J/m² for this one", "AlTi₄N₃ ends, before relaxing and in one cell of its face, in Ti, N at 1.2 Å, Ti at 2.4 Å", "the potential has no spin, and was given Ni in place of Co", "in the search, ferromagnetic Co kept its bulk's structure throughout"], "other_endings": ["in the same DFT with AlTi₄N₃ ending in Al, Ti at 2.2 Å, which ranks 1.04 J/m² behind: contact potential +0.93 eV and work of separation 4.15 J/m², with a bare work function of 4.02 eV for AlTi₄N₃ and Co–Al nearest across (its joined cell's furthest atom, of Co, moved 0.18 Å)"], "bonding": "shortest distance across 2.38 Å (Co–Ti, the film's atom first); contacts within 1.17 times their covalent radii and 0.7 Å of both atoms' shortest: Co–Ti 39.0 per nm² at 2.38–3.08 Å", "structure": {"cell_A": [[0.0, 5.159, 0.0], [-4.468, -2.579, 0.0], [0.0, 0.0, 34.56]], "symbols": "Al Ti N Ti N Ti N Ti Al Ti N Ti N Ti N Ti Al Ti N Ti N Ti N Ti Co Co Co Co Co Co Co Co Co Co Co Co Co Co Co Co Co Co Co Co Co Co Co Co", "substrate_atoms": 24, "positions_from_the_learned_potential_A": [[-1.49, 0.86, 6.71], [-2.98, -0.0, 8.94], [-2.98, 1.72, 10.09], [-1.5, 0.86, 11.28], [-2.98, -0.0, 12.52], [-2.97, 1.72, 13.78], [-1.5, 0.86, 15.0], [-3.02, 0.01, 16.13], [-2.98, 3.43, 6.71], [-0.0, -0.0, 8.94], [-0.0, 1.72, 10.09], [-2.99, -1.72, 11.28], [-0.0, 5.16, 12.52], [-0.0, 1.71, 13.77], [-2.98, 3.43, 15.0], [-0.01, 5.12, 16.13], [-0.0, 3.43, 6.71], [-1.49, 2.58, 8.94], [-1.49, -0.86, 10.09], [-0.01, 3.44, 11.28], [-1.49, 2.58, 12.52], [-1.5, -0.85, 13.77], [-0.0, 3.44, 14.93], [-1.46, 2.6, 16.12], [-0.67, 4.75, 27.85], [-1.42, 0.88, 25.92], [-2.16, -0.41, 23.99], [-0.67, 4.75, 22.06], [-1.42, 0.88, 20.13], [-2.16, -0.41, 18.2], [-0.67, 2.17, 27.85], [-1.42, 3.46, 25.92], [-2.16, 2.17, 23.99], [-0.67, 2.17, 22.06], [-1.42, 3.46, 20.13], [-2.16, 2.17, 18.2], [-2.91, 3.46, 27.85], [-3.65, -0.41, 25.92], [-4.4, -1.7, 23.99], [-2.91, 3.46, 22.06], [-3.65, -0.41, 20.13], [-4.4, -1.7, 18.2], [-2.91, 0.88, 27.85], [-3.65, 2.17, 25.92], [-4.4, 0.88, 23.99], [-2.91, 0.88, 22.06], [-3.65, 2.17, 20.13], [-4.4, 0.88, 18.2]], "relaxed_positions_A": [[-1.49, 0.86, 6.71], [-2.98, -0.0, 8.94], [-2.98, 1.72, 10.09], [-1.5, 0.86, 11.28], [-2.98, 0.0, 12.52], [-2.98, 1.72, 13.78], [-1.49, 0.86, 14.98], [-3.0, 0.02, 16.12], [-2.98, 3.43, 6.71], [-0.0, -0.0, 8.94], [-0.0, 1.72, 10.09], [-2.99, -1.72, 11.28], [-0.01, 5.16, 12.52], [-0.0, 1.72, 13.78], [-2.98, 3.44, 14.98], [-0.0, 5.13, 16.12], [-0.0, 3.43, 6.71], [-1.49, 2.58, 8.94], [-1.49, -0.86, 10.09], [-0.01, 3.44, 11.28], [-1.49, 2.58, 12.52], [-1.49, -0.86, 13.78], [0.0, 3.44, 14.94], [-1.46, 2.59, 16.12], [-0.68, 4.75, 28.05], [-1.43, 0.88, 26.13], [-2.17, -0.41, 24.2], [-0.7, 4.75, 22.22], [-1.43, 0.88, 20.23], [-2.07, -0.47, 18.28], [-0.68, 2.17, 28.05], [-1.43, 3.46, 26.13], [-2.17, 2.17, 24.2], [-0.67, 2.16, 22.21], [-1.43, 3.41, 20.24], [-2.29, 2.11, 18.29], [-2.92, 3.46, 28.05], [-3.66, -0.41, 26.13], [-4.41, -1.7, 24.2], [-2.92, 3.46, 22.22], [-3.62, -0.39, 20.24], [-4.42, -1.57, 18.28], [-2.92, 0.88, 28.05], [-3.66, 2.17, 26.13], [-4.41, 0.88, 24.2], [-2.92, 0.89, 22.21], [-3.71, 2.19, 20.24], [-4.41, 0.88, 18.28]], "largest_force_eV_per_A": 0.03}, "run_times": ["structure search with the learned potential PET-MAD and D3 (48 atoms): 81 s on 16 vCPUs (AMD EPYC).", "r²SCAN+rVV10 relaxation of a slab in our DFT code, 5 runs (24 to 48 atoms): 36 to 1,506 s each on 16 vCPUs (Intel Xeon).", "r²SCAN+rVV10 single point of a slab in our DFT code, 5 runs (24 to 48 atoms): 19 to 628 s each on 16 vCPUs (AMD EPYC, Intel Xeon)."]}